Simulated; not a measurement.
{"formula": "Ba2BiFeO6", "space_group": "Fm-3m", "property": "refractive index and optical absorption", "method": {"name": "r²SCAN+U by independent particles, moved to HSE06's gap, without excitons, local fields, phonons or spin–orbit coupling", "program": "dft", "known_error": "We have no test on magnets, and in our tests on 54 other crystals with direct gaps over 1.2 eV, it missed the refractive index measured below the gap by 3% on average."}, "notes": ["HSE06 can hold up moments and open a false gap in a compound that is really a metal, as many with one d electron or a mixed valence are.", "The onsets share the error of HSE06's gap. In our tests on 44 magnetic insulators of 3d metals, HSE06 missed the measured gap, mostly an edge of absorption, by 0.7 eV on average, and was usually too wide.", "The remaining notes are on the crystal's structure and ground state.", "In our tests on oxides, the gap in r²SCAN with a U missed measured ones by 0.5 eV on average, and was about as often too wide as too narrow.", "r²SCAN+U can choose the wrong magnetic order, or give one to a crystal that really has none."], "caution": "Some of these results are doubtful; see the notes after them.", "values": {"refractive_index_at_long_wavelengths": 2.41, "electronic_permittivity": 5.8, "refractive_index_at_589_nm": 2.78, "abbe_number": null, "onset_of_direct_absorption_at_1_per_μm_eV": 2.18, "onset_above_band_gap_eV": 1.06, "onset_of_direct_absorption_at_10_per_μm_eV": 2.49, "direct_absorption_at_589_nm_per_μm": 0.5, "efficiency_of_an_ideal_solar_cell_0.5_μm_thick_by_direct_absorption_percent": 12.3}, "structure": {"cell": {"a": 8.266}, "sites": [["Ba", "8c", 0.25, 0.25, 0.25], ["Bi", "4a", 0, 0, 0], ["Fe", "4b", 0.5, 0.5, 0.5], ["O", "24e", 0.2554, 0, 0]], "relaxed_in": "r²SCAN+U (U = 2.5 eV on Fe)", "starting_structure": "a calculated one from the Alexandria database"}, "ground_state": {"method": "r²SCAN+U", "program": "dft", "energy_above_hull_meV_per_atom": 0, "magnetic_order": "antiferromagnetic"}, "notes_on_the_results": {"notes": ["Every transition is moved up by 0.68 eV, which makes the least direct gap 1.12 eV, as in HSE06. That is also its band gap.", "The transition across r²SCAN+U's least direct gap is forbidden or nearly so: its Kane energy 2|p|²/m is under 0.01 eV. The first transition at that point whose mean Kane energy is 1 eV or more lies 1.07 eV higher.", "Direct absorption that is under 1 per μm, but can still matter in a thick piece, begins at the least direct gap of 1.12 eV.", "The polarisations' onsets lie close together: their spread, from where one reaches 1 per μm to where all do, is 0.03 eV.", "Up to 8 eV, the mean ε₂, smoothed, has peaks of 5.9 at 3.1 eV, 5.6 at 3.6 eV and 3.9 at 4.7 eV.", "Light of 589 nm lies above the direct gap, so the index there is the real part of a complex one, which we haven't tested and which can change fast with the wavelength. The mean index rises by 0.2488 from 656 to 486 nm, for an Abbe number of 7.2, which doesn't count, since the crystal absorbs at or near those wavelengths.", "Sunlight (AM1.5G) offers 43.9 mA/cm² above the band gap of 1.12 eV, of which a film 500 nm thick on a mirror, with no reflection at its front, absorbs 16.7. With only the radiative loss of a perfect absorber with that gap, a film's efficiency would be 12.3%. That is as uncertain as the absorption near the edge.", "The shift exceeds the gap that it corrects, so the strength of the absorption near the edge is uncertain. Where that absorption is strong, the index is uncertain too, even at long wavelengths. In a magnet one shift for all transitions is crude, and those within an ion's own shell, which colour many such crystals, are missing. Its magnetic order, with its orbitals, has less symmetry than the given structure, and so adds to any difference between polarisations. Domains, or warmth, would average that part out. If p, d or f levels of Bi form a band edge, spin–orbit coupling mixes them, which can brighten a weak or forbidden transition, though not one that parity forbids.", "The order of its spins splits polarisations that the given structure makes alike, so the spread of the onsets is unsure, and the birefringence may owe something to that order.", "The remaining notes are on the crystal's structure and ground state.", "In its magnetic order, a distortion strains the crystal by up to 0.2%, which is averaged out in the structure that is given."]}, "run_times": {"this_property": ["HSE06 single point (20 atoms, 32 k-points, spin-polarised): 22 s on 16 vCPUs (AMD EPYC).", "r²SCAN+U single point with independent-particle optics, 2 runs (20 atoms, 150 k-points, spin-polarised): 28 s (1 k-point for the optics, 54 empty bands) and 13 min (91 empty bands) on 16 vCPUs (AMD EPYC).", "Together these used 3.6 vCPU-hours."]}}